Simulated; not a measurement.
{"formula": "HfS3", "space_group": "P2_1/m", "property": "Seebeck coefficient against doping and temperature", "of": {"carriers": "holes"}, "method": {"name": "Boltzmann equation at a constant relaxation time, on HSE06's bands with spin–orbit coupling, as our own script fitted them to its levels and r²SCAN's", "program": "The DFT code and BoltzTraP2 26.3.1", "known_error": "In our only tests with gaps over 1 eV in r²SCAN, on three oxides and TiCoSb, whose gaps reach 2.2 eV, it fell short of all 14 measured coefficients, typically by a third. Our checks add no k-points between the lines that a note describes, so a value can occasionally be off by several times what they show, above all where many bands cross near an edge, as in a supercell."}, "notes": ["Each mass is that of one parabolic band with as many holes and the same conductivity or Seebeck coefficient.", "While one sign of carrier conducts, the coefficient depends on how the relaxation time changes with energy, and not on its length. The second set of values has scattering in proportion to the density of states, which in doped crystals missed measurements by more, nearly always falling short, and sometimes had the wrong sign.", "Doping only moves the Fermi level in the static crystal's bands, which is crude at 10²¹ per cm³. Phonon drag and polarons are left out, and whether the crystal can be so doped or so heated isn't calculated.", "The remaining notes are on the crystal's structure and ground state.", "The gap in r²SCAN+rVV10 is typically 20 to 30% too narrow, by our tests."], "caution": "Some of these results are doubtful; see the notes after them.", "values": {"net_doping_per_cm3": [1e+18, 1e+19, 1e+20, 1e+21], "seebeck_coefficient_microvolt_per_K": {"300 K": [608, 411, 218, 61], "600 K": [691, 492, 296, 120], "900 K": [743, 545, 348, 164]}, "seebeck_coefficient_with_scattering_by_density_of_states_microvolt_per_K": {"300 K": [559, 362, 176, 34], "600 K": [646, 448, 253, 76], "900 K": [694, 495, 298, 113]}, "seebeck_coefficient_by_axis_microvolt_per_K": {"best conducting": {"300 K": [615, 418, 226, 63], "600 K": [697, 499, 303, 124], "900 K": [749, 550, 353, 168]}, "second": {"300 K": [597, 399, 203, 45], "600 K": [664, 466, 269, 87], "900 K": [708, 509, 312, 124]}, "third": {"300 K": [571, 374, 183, 95], "600 K": [698, 501, 310, 168], "900 K": [774, 576, 381, 202]}}, "conductivity_over_relaxation_time_1e18_per_ohm_m_s": {"300 K": [0.033, 0.33, 3.2, 24], "600 K": [0.027, 0.27, 2.7, 23], "900 K": [0.023, 0.23, 2.3, 20]}, "conductivity_over_relaxation_time_by_axis_1e18_per_ohm_m_s": {"best conducting": {"300 K": [0.069, 0.68, 6.7, 57], "600 K": [0.06, 0.6, 6.0, 53], "900 K": [0.054, 0.53, 5.3, 48]}, "second": {"300 K": [0.023, 0.23, 2.2, 13], "600 K": [0.017, 0.17, 1.6, 11], "900 K": [0.012, 0.12, 1.2, 9.3]}, "third": {"300 K": [0.0059, 0.058, 0.51, 3.0], "600 K": [0.0042, 0.042, 0.4, 3.7], "900 K": [0.004, 0.04, 0.4, 4.0]}}, "undoped_seebeck_coefficient_microvolt_per_K": {"900 K": -313}, "undoped_seebeck_coefficient_with_scattering_by_density_of_states_microvolt_per_K": {"900 K": -906}, "undoped_seebeck_coefficient_by_axis_microvolt_per_K": {"best conducting": {"900 K": -326}, "second": {"900 K": -424}, "third": {"900 K": 1101}}, "undoped_conductivity_over_relaxation_time_1e18_per_ohm_m_s": {"900 K": 6.5e-05}, "undoped_conductivity_over_relaxation_time_by_axis_1e18_per_ohm_m_s": {"best conducting": {"900 K": 0.00015}, "second": {"900 K": 3.9e-05}, "third": {"900 K": 4.5e-06}}, "undoped_carriers_of_each_sign_per_cm3": {"900 K": 1000000000000000.0}, "fermi_level_below_the_valence_band_top_eV": {"300 K": [-0.12, -0.06, 0.01, 0.13], "600 K": [-0.3, -0.18, -0.05, 0.11], "900 K": [-0.5, -0.32, -0.14, 0.08]}, "conductivity_mass_in_electron_masses": {"300 K": [0.86, 0.87, 0.89, 1.2], "600 K": [1.0, 1.0, 1.1, 1.2], "900 K": [1.2, 1.2, 1.2, 1.4]}, "seebeck_mass_in_electron_masses": {"300 K": [2.4, 2.4, 2.4, 2.1], "600 K": [2.3, 2.3, 2.3, 2.3], "900 K": [2.3, 2.3, 2.3, 2.3]}, "highest_power_factor_over_relaxation_time_1e10_W_per_m_K2_s": {"300 K": 16, "600 K": 34, "900 K": 55}, "doping_at_that_power_factor_per_cm3": {"300 K": 2e+20, "600 K": 5e+20, "900 K": 1e+21}, "seebeck_coefficient_at_that_power_factor_microvolt_per_K": {"300 K": 161, "600 K": 162, "900 K": 164}, "gap_of_these_bands_eV": 1.97}, "structure": {"cell": {"a": 5.104, "b": 3.596, "c": 8.987, "beta": 97.43}, "sites": [["Hf", "2e", 0.2149, 0.25, 0.3453], ["S", "2e", 0.0302, 0.25, 0.8277], ["S", "2e", 0.6233, 0.25, 0.8301], ["S", "2e", 0.7377, 0.25, 0.4466]], "relaxed_in": "r²SCAN+rVV10", "starting_structure": "a calculated one from the Materials Project"}, "ground_state": {"method": "r²SCAN+rVV10", "program": "dft", "energy_above_hull_meV_per_atom": 0, "magnetic_order": "none"}, "notes_on_the_results": {"notes": ["The bands are r²SCAN's, corrected by a fit to HSE06's own levels at 48 k-points. Near the edges the fit misses a point that is left out of it by about 5 meV, on average.", "The bands have a gap of 1.97 eV, against a gap of 1.44 eV in r²SCAN with spin–orbit coupling.", "Within 0.3 eV of their top, the valence bands have maxima at a point near k = (0.21, 0, −0.06) (2 valleys), at Γ (one valley, 0.01 eV lower), at a point near k = (0.08, 0, 0.13) (2 valleys, 0.12 eV lower), at a point near k = (0.33, 0, 0.08) (2 valleys, 0.20 eV lower) and further off at other points. Here k is in the reciprocal axes of the conventional cell. Valleys with a barrier of under 15 meV between them count as one. Where two bands cross, the interpolation can make the crossing look like a valley.", "The sums count the calculated bands' states within 1.2 eV of the band edges, with BoltzTraP2's limit on the Fermi function's argument (fd._FD_XMAX) set to 60. For the second set, our script finds the mean squared velocity at each energy in bins of 0.005 meV, on up to eight randomly shifted k-meshes.", "BoltzTraP2 interpolated the bands from 894 k-points that symmetry leaves distinct, and misses further points near the edges by about 1 meV. The crystal's lattice planes lie up to 8.9 Å apart, so each k-point near a band edge was put on a line of 12 across the zone, at right angles to those planes. As a check, the sums were repeated with lines of half as many, and with a Fourier series that is smoother from one line to the next, each time with other random shifts. That changes the given tables of Seebeck coefficients and conductivities by 3% or less, with a coefficient's size taken as at least 86 μV/K and at most 500.", "The undoped values hang on the gap, and the coefficient above all on the assumption that electrons and holes have the same relaxation time. At 900 K they hold only for a perfect crystal, since a real one's defects can outnumber so few carriers. At 300 and 600 K so few carriers cross the gap that they aren't given.", "The values without an axis are for grains of all orientations side by side. In so low a symmetry the axes are the conductivity's principal ones, which are found anew at each doping and temperature. It can conduct under 5% as well along the third as it does at best, so the coefficient there is of little use.", "The highest power factor is sought among the dopings of 10¹⁷ to 10²¹ per cm³ that give the coefficient the carriers' own sign, and leave the Fermi level within 0.5 eV of the gap. At 900 K it is still rising at one of those limits."]}, "run_times": {"this_property": ["r²SCAN single point, 2 runs (8 atoms): 3 s (60 k-points) and 7 s (252 k-points) on 4 vCPUs (AMD EPYC).", "r²SCAN single point with band energies, 3 runs (8 atoms, 60 k-points): from 4 s (bands at 11 k-points) to 8 s (bands at 126 k-points) on 4 vCPUs (AMD EPYC), summing to 17 s.", "r²SCAN+SOC single point with band energies, 10 runs (8 atoms, 60 k-points): from 9 s (bands at 12 k-points) to 1.8 min (bands at 133 k-points) on 16 vCPUs, summing to 8.1 min.", "Gaussian-process model of a hybrid's correction to the bands, 3 runs: 2 to 5 s each on 4 vCPUs (Intel Xeon), summing to 10 s.", "HSE06+SOC single point with band energies, 2 runs (8 atoms, 30 k-points, light settings): 3.8 min (bands at 16 k-points) and 6.6 min (bands at 20 k-points) on 16 vCPUs (AMD EPYC).", "BoltzTraP2, band interpolation and Boltzmann transport, 3 runs (8 atoms, 10 bands): from 47 s (894 irreducible k-points) to 50 s (645 irreducible k-points) on 4 vCPUs (AMD EPYC), summing to 2.5 min.", "BoltzTraP2, band interpolation and search for valleys (8 atoms, 10 bands, 502 irreducible k-points): 13 s on 4 vCPUs (AMD EPYC).", "Together these used 5.1 vCPU-hours."]}}